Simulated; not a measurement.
{"formula": "Rb3Re2OBr10", "space_group": "I4/mmm", "property": "relaxed structure and formation energy", "method": {"name": "r²SCAN+rVV10", "program": "dft", "known_error": "On compounds with a large volume per atom in our tests, it missed measured formation enthalpies by 0.06 eV per atom and volumes by 1.7% on average. Its competing phases and elements may have used any of our builds. Put on one zero, their energies agreed within 0.13 meV per atom in nine of ten, but about one magnetic run in fifty ended in another state."}, "notes": ["A learned potential took the relaxation's first steps, and DFT finished it. No distortion of lower symmetry was looked for, except any that an order of spins or orbitals brings, so the crystal may be unstable against one.", "The values with spin–orbit coupling rest on a further run, with no atom moved and the spins started along c. All the others leave it out.", "The hull is built from a list of measured and predicted phases of these elements, in the same method. Most of those were relaxed by a learned potential and then loosely by DFT, which in a few left the potential's cell as it was.", "In our tests the cohesive energies of 22 transition metals missed by 0.4 eV per atom on average, and a compound carries its elements' errors in proportion.", "A label such as Rb1 counts that element's sites, in the structure's order.", "The formation energy is relative to bcc Rb, hcp Re, O₂ molecules and solid Br₂.", "Our list of phases has no other structure of this formula, so none was compared.", "Its gap is called direct or indirect in the zone of the magnetic cell, which is twice as large as the crystal's primitive cell and folds its bands.", "Without a U, the gap in r²SCAN+rVV10 of a compound with moments on an open d shell can be several times too narrow.", "The magnetic orders were compared without spin–orbit coupling, which is strong on Re, and can change which is lowest.", "r²SCAN+rVV10 can choose the wrong magnetic order, or give one to a crystal that really has none."], "caution": "Some of these results are doubtful; see the notes after them.", "values": {"formation_energy_eV_per_atom": -1.149, "energy_above_hull_meV_per_atom": 58, "cohesive_energy_eV_per_atom": 3.41, "band_gap_eV": 0.23, "gap_is_direct": false, "least_direct_gap_eV": 0.28, "density_g_per_cm3": 4.78, "volume_Å3_per_atom": 31.33, "magnetic_order": "antiferromagnetic", "kind_of_order_is_decided_in_this_method": false, "net_moment_μB_per_formula_unit": 0.0, "formation_energy_with_spin_orbit_eV_per_atom": -1.143, "band_gap_with_spin_orbit_eV": 0.17, "dimensions_of_bonding": 3, "is_polar": false, "nearest_neighbours_Å": {"Re–O": 1.84, "Re–Br": 2.51, "Rb–Br": 3.43}, "neighbours": {"Rb1": "8 Br at 3.43 Å [RbBr₈ cube]", "Rb2": "12 Br (8 at 3.63 and 4 at 3.76 Å) [RbBr₁₂ cuboctahedron]", "Re": "1 O at 1.84 Å and 5 Br (4 at 2.51 and 1 at 2.55 Å) [ReOBr₅ octahedron]", "O": "2 Re at 1.84 Å (180° apart)", "Br1": "1 Re at 2.55 Å and 4 Rb at 3.76 Å", "Br2": "1 Re at 2.51 Å and 3 Rb (1 at 3.43 and 2 at 3.63 Å)"}, "shortest_distances_of_other_pairs_Å": {"Re–Re": 3.69}, "lowest_mixture_of_other_formulas": [{"formula": "Rb2ReBr6", "space_group": "Fm-3m", "share_of_atoms": 0.844, "formation_energy_eV_per_atom": -1.222, "structure_is_by_analogy": true}, {"formula": "ReO2Br2", "space_group": "I4/mmm", "share_of_atoms": 0.156, "formation_energy_eV_per_atom": -1.123, "structure_is_from": "OQMD"}], "energy_above_that_mixture_meV_per_atom": 58}, "structure": {"cell": {"a": 7.527, "c": 17.699}, "sites": [["Rb", "2a", 0, 0, 0], ["Rb", "4d", 0, 0.5, 0.25], ["Re", "4e", 0, 0, 0.3959], ["O", "2b", 0, 0, 0.5], ["Br", "4e", 0, 0, 0.2519], ["Br", "16m", 0.2355, 0.2355, 0.3893]], "relaxed_in": "r²SCAN+rVV10", "before_relaxation": {"source": "a calculated one, made by putting other elements into a structure from the Materials Project or the Crystallography Open Database and relaxing it with the learned potential PET-OMat", "space_group": "I4/mmm", "cell": {"a": 7.797, "c": 18.204}, "sites": [["Rb", "2a", 0, 0, 0], ["Rb", "4d", 0, 0.5, 0.25], ["Re", "4e", 0, 0, 0.3986], ["O", "2b", 0, 0, 0.5], ["Br", "4e", 0, 0, 0.2556], ["Br", "16m", 0.2291, 0.2291, 0.3904]]}}, "notes_on_the_results": {"notes": ["Through its 1 O and 5 Br, Re shares a corner with 1 Re (Re–O–Re 180°). That count leaves out Rb.", "The magnetic order is undecided, since the lowest states are too close to rank with confidence.", "A distortion to a lower symmetry shifts atoms by up to 0.03 Å, which is averaged out in the structure that is given. Before that averaging, half of Re has 1 O at 1.81 Å and half has 1 O at 1.88 Å.", "Spin–orbit coupling changes the gap by at most a third, and on average narrows the direct gaps by under a third of the least one, so the bands are taken not to be inverted by it. Its band edges weren't searched for again with spin–orbit coupling, so its gap with that may be too wide."]}, "run_times": {"relaxation_and_ground_state": ["The learned potential PET-MAD, first guess at the structure, which DFT may not use (16 atoms): 14 s on 4 vCPUs (Intel Xeon).", "r²SCAN+rVV10 single point, 2 runs (16 atoms, spin-polarised): 22 s (36 k-points, light settings) and 37 s (3×3×3 k-mesh) on 4 vCPUs (AMD EPYC).", "r²SCAN+rVV10 single point, 3 runs (spin-polarised): from 26 s (16 atoms, 64 k-points, light settings) to 50 s (16 atoms, 200 k-points) on 16 vCPUs (Intel Xeon), summing to 2.1 min.", "r²SCAN+rVV10 relaxation, 12 runs (spin-polarised): from 11 s (16 atoms, 75 k-points, 3 steps) to 3.0 min (32 atoms, 3×3×3 k-mesh, 9 steps) on 16 vCPUs, summing to 12 min.", "r²SCAN+rVV10 single point, 2 runs (16 atoms): 7 s (75 k-points, light settings) and 16 s (3×3×3 k-mesh, spin-polarised) on 4 vCPUs (AMD EPYC).", "r²SCAN+rVV10 single point, 16 runs (spin-polarised): from 9 s (16 atoms, 75 k-points, light settings) to 96 s (32 atoms, 64 k-points) on 16 vCPUs, summing to 9.0 min.", "r²SCAN+rVV10 single point with band energies, 3 runs (32 atoms, spin-polarised): from 47 s (18 k-points, bands at 12 k-points) to 3.9 min (64 k-points, bands at 88 k-points) on 16 vCPUs (Intel Xeon), summing to 6.6 min.", "r²SCAN+rVV10+SOC single point with band energies (32 atoms, 18 k-points, bands at 12 k-points): 1.9 min on 16 vCPUs (Intel Xeon).", "Together these used 8.4 vCPU-hours."]}}